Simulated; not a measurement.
{"material": "amorphous Hf₅₀Al₃₉Si₁₁ oxide", "nominal_atomic_percent": {"Al": 13.9, "Hf": 17.83, "O": 64.35, "Si": 3.92}, "how_its_cells_were_made": "The learned potential PET-MAD-S 1.6 cooled 6 melts of about 101 atoms (starting temperature 3700 to 4300 K) at 82 to 94 K/ps, with its pressure corrected to DFT's, to 45% of their starting temperature, and then to 300 K in a few ps. VASP, in r²SCAN+rVV10 without spin, then relaxed each glass's atoms and volume at 0 K. Springs kept the hot anions from pairing. So fast a quench leaves more disorder than a real glass has, and the composition may really crystallise or unmix.", "cell": "Number 6 of 6. One cell's values scatter about the glass's.", "atoms_in_the_cell": {"Al": 14, "Hf": 18, "O": 65, "Si": 4}, "structure": {"method": "A learned potential's quench, last relaxed in r²SCAN+rVV10 by our DFT code.", "cubic_cell_side_angstrom": 10.654, "positions_angstrom": {"Al": [[10.18, 10.43, 6.48], [2.31, 0.81, 5.33], [9.93, 2.05, 0.89], [7.72, 4.25, 5.65], [1.32, 3.75, 6.47], [4.15, 4.29, 0.76], [6.46, 1.79, 7.28], [1.31, 4.9, 0.08], [1.17, 2.23, 9.59], [4.67, 9.88, 5.61], [1.6, 8.48, 6.35], [9.27, 6.15, 1.68], [4.49, 4.6, 6.45], [3.43, 1.95, 7.38]], "Hf": [[10.31, 3.47, 3.94], [1.82, 5.56, 3.43], [7.29, 0.25, 4.41], [6.43, 6.93, 6.95], [6.18, 6.93, 10.53], [2.97, 10.38, 10.33], [8.52, 0.39, 9.45], [2.97, 5.99, 8.59], [1.76, 9.26, 3.52], [7.41, 3.93, 10.31], [0.3, 7.93, 9.17], [9.27, 8.2, 4.46], [6.44, 8.13, 2.86], [9.15, 9.11, 1.27], [7.36, 2.93, 2.71], [2.0, 1.91, 2.14], [9.4, 2.84, 7.71], [3.04, 7.54, 1.13]], "O": [[0.76, 3.29, 0.42], [8.0, 9.52, 3.11], [10.38, 2.8, 5.84], [0.88, 4.86, 5.11], [3.94, 2.62, 1.47], [5.61, 4.81, 10.61], [0.8, 10.63, 5.3], [3.8, 4.99, 4.77], [5.06, 7.7, 1.47], [0.73, 3.22, 8.12], [2.34, 2.39, 6.01], [7.52, 2.42, 8.83], [6.0, 1.28, 2.87], [5.48, 8.82, 6.8], [4.6, 6.19, 7.37], [3.64, 0.43, 6.46], [0.43, 9.3, 7.49], [10.0, 1.82, 9.71], [10.01, 7.37, 0.58], [7.28, 8.42, 0.85], [8.41, 4.24, 4.04], [9.33, 0.78, 7.6], [6.45, 8.12, 8.88], [2.96, 9.08, 5.3], [8.47, 7.19, 2.87], [1.48, 0.97, 0.37], [4.96, 2.85, 7.28], [6.07, 0.6, 5.95], [2.58, 0.66, 3.58], [6.23, 5.03, 6.02], [8.83, 9.92, 5.47], [10.44, 5.26, 2.74], [8.82, 0.54, 0.84], [8.45, 1.73, 3.8], [9.21, 4.43, 9.29], [1.0, 5.98, 9.42], [7.17, 5.75, 8.63], [2.57, 7.44, 3.19], [4.66, 0.29, 0.65], [7.87, 7.36, 5.64], [1.96, 7.39, 7.64], [8.93, 4.84, 6.85], [4.22, 9.71, 8.94], [5.83, 3.97, 3.34], [6.62, 0.11, 8.46], [2.93, 4.4, 10.16], [7.79, 5.72, 0.72], [7.69, 2.64, 6.34], [2.7, 9.49, 1.69], [0.02, 1.93, 2.53], [5.61, 9.5, 4.12], [2.66, 1.44, 8.91], [9.56, 9.42, 9.81], [1.97, 8.6, 10.2], [6.4, 2.44, 0.75], [3.93, 5.31, 2.22], [8.7, 3.32, 1.2], [0.55, 7.92, 5.01], [5.72, 6.58, 3.83], [9.41, 7.07, 8.21], [2.83, 4.45, 7.24], [1.72, 6.0, 1.34], [1.84, 3.56, 3.14], [4.09, 6.87, 10.06], [10.55, 9.14, 2.8]], "Si": [[4.89, 5.24, 3.58], [5.23, 1.54, 1.44], [8.79, 5.63, 8.28], [5.65, 9.44, 8.33]]}}, "density": {"method": "The volume that VASP's r²SCAN+rVV10 gave after the learned potential's quench.", "known_error": "It was 4% from the measured density (root mean square) in 45 oxide glasses and dense films.", "g_per_cm3": 6.51}, "thermal_conductivity": {"method": "Calculated by the harmonic theory of Allen and Feldman, in r²SCAN+rVV10 without spin, by our plane-wave PAW DFT code. That relaxed the cell's atoms again at its volume, to 0.003 eV/Å, and found its force constants by perturbation theory, at 500 eV and Γ. They were interpolated to 4×4×4 wavevectors, with the long-ranged forces of the Born charges. A mode's diffusivity sums its couplings to the others by the heat flux, and we gave that sum's delta function a Gaussian's standard deviation of 1.3 meV, which is four spacings of the lower half of the modes. The modes have Bose–Einstein statistics, and the structure is frozen at every temperature. Anharmonicity, the long free paths of sound waves, any electrons' heat and a film's interfaces are left out.", "known_error": "It usually reads low, and it failed its check on films. For about 55 bulk oxide glasses at room temperature, it gave a median 0.8 of the measured value, and 0.65 to 1.1 for eight in ten. About a quarter of those were measured as diffusivities, which we multiplied by our own heat capacities. For 19 oxide and nitride films the median was 0.8 too, but that range was 0.5 to 1.6, and it predicted the changes between one laboratory's films no better than assuming none. In–Zn and In–Ga–Zn oxides read 0.45 to 0.75, and no oxide of Hf or Zr could be checked. Other temperatures are nearly unchecked, and the cold values can be much lower still, as Si₃N₄'s was at 100 K.", "at_300_k_w_per_m_k": 0.818, "along_x_y_and_z_at_300_k_w_per_m_k": [0.864, 0.789, 0.803], "by_temperature_w_per_m_k": {"100 K": 0.363, "150 K": 0.525, "200 K": 0.652, "250 K": 0.748, "300 K": 0.818, "400 K": 0.91, "500 K": 0.962, "600 K": 0.994}}, "dielectric_response": {"method": "Perturbation theory in r²SCAN+rVV10 by our DFT code, on a shifted 2×2×2 mesh, with the ions' part from the harmonic modes at Γ. One soft mode can dominate that part in a cell.", "known_error": "These weren't themselves checked against measurements. In 356 oxide cells both constants were a median 2% above those of a method in VASP, whose static constant erred by about 25% against measured oxides. That one was 1.6 to 1.8 times too high for five of nine films with much La or Zr, and only 0.4 to 0.6 of the four highest measured constants, those of Nb₂O₅, SrTa₂O₆, LaLuO₃ and a bismuth borate.", "electronic_dielectric_constant": 3.54, "static_dielectric_constant": 11.5, "mean_born_charges_e": {"Al": 2.94, "Hf": 4.7, "O": -2.15, "Si": 3.45}}, "run_times": ["r²SCAN+rVV10 relaxation, perturbation theory with a field and Allen–Feldman sums in our DFT code (101 atoms): 589 s on 16 vCPUs (AMD EPYC)."]}